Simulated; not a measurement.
{"formula": "Ba3Cr2O8", "space_group": "C2", "property": "the electronic and static permittivities, Born charges and optical vibrations at Γ", "method": {"name": "the dielectric response, starting from the crystal as relaxed in r²SCAN+U (U = 1 eV on Cr)", "program": "our DFT code", "run_in": "r²SCAN+U, with HSE06's ε∞", "as_run": ["Our DFT code calculated the vibrations at Γ and the Born charges in r²SCAN+U, from the forces and the Berry phases with atoms moved, for the relaxed crystal, in its magnetic order. Perturbation theory here doesn't take that functional with spin, so the electronic permittivity is HSE06's, on the same structure. In our tests HSE06's electronic permittivity was 5% below the measured one in MnO, and 7 to 25% below PBEsol+U's in four oxides."], "by_quantity": ["birefringence: HSE06, on the structure from r²SCAN+U, of the electrons alone, at long wavelengths; in size", "electronic permittivity: HSE06, on the structure from r²SCAN+U", "refractive index: HSE06, on the structure from r²SCAN+U, of the electrons alone, at long wavelengths"], "in_general": "Perturbation theory gives the electronic permittivity and, except in most magnets, the Born charges. Where it can't take the ground state's functional, another stands in. Harmonic vibrations give the ions' part. Against measurements, r²SCAN's electronic permittivity was typically 5% off (HSE06's 2%), at worst 31% high or 66% low, and the top frequency 3%. Across 120 crystals, r²SCAN's static permittivity was typically 4% off below 20, and 21% above. Our DFT code gives the electrons' response and force constants. A repeat uses VASP. Our own scripts take slopes where runs give only forces or Berry phases, impose symmetry and sum rules, find the modes, and apply Gonze and Lee's formulas."}, "notes": ["Our DFT code calculated the vibrations at Γ and the Born charges in r²SCAN+U, from the forces and the Berry phases with atoms moved, for the relaxed crystal, in its magnetic order. Perturbation theory here doesn't take that functional with spin, so the electronic permittivity is HSE06's, on the same structure. In our tests HSE06's electronic permittivity was 5% below the measured one in MnO, and 7 to 25% below PBEsol+U's in four oxides."], "values": {"electronic_permittivity": "3.72 (in HSE06, on the structure from r²SCAN+U)", "static_permittivity": 21.2, "refractive_index": "1.929 (in HSE06, on the structure from r²SCAN+U)", "birefringence": "0.013 (in HSE06, on the structure from r²SCAN+U)", "lowest_optical_vibration_at_Γ_in_cm⁻¹": "39 (in r²SCAN+U)", "highest_vibration_at_Γ_without_the_longitudinal_shift_in_cm⁻¹": "854 (in r²SCAN+U)", "highest_vibration_at_Γ_with_the_longitudinal_shift_in_cm⁻¹": 928}, "structure": {"cell": {"a": 9.949, "b": 5.754, "c": 7.851, "beta": 114.82}, "sites": [["Ba", "2a", 0, 0, 0], ["Ba", "4c", 0.2057, 0.9772, 0.6178], ["Cr", "4c", 0.0931, 0.4771, 0.7795], ["O", "4c", 0.0116, 0.721, 0.2986], ["O", "4c", 0.017, 0.239, 0.3077], ["O", "4c", 0.1705, 0.4456, 0.0142], ["O", "4c", 0.2262, 0.4837, 0.6964]], "relaxed_in": "r²SCAN+U (U = 1 eV on Cr)", "starting_structure": "a measured one from the Crystallography Open Database"}, "notes_on_the_results": {"notes": ["Electronic permittivity ε∞, with the ions held: 3.70 along b, and from 3.71 to 3.75 in the plane of a and c, with a mean of 3.72. Well below the gap and above the vibrations, the mean gives a refractive index of 1.929, and the birefringence is 0.013.", "Born charges in e, as means over directions, with their range over an element's sites: Ba +2.79 to +3.05, Cr +3.51, O −2.02 to −1.96.", "Static permittivity, with the ions free and the cell held: 18.0 along b, and from 11.5 to 34.2 in the plane of a and c, with a mean of 21.2. Of the 17.5 that the ions add to the mean, 6.40 comes from the vibration at 39 cm⁻¹ (kinetic energy 59% Ba and 39% O) and 1.95 from that at 108 cm⁻¹ (61% Ba, 29% O and 10% Cr). The polar vibrations' mean frequency, weighted by what each adds and taken over inverse squares, is 59 cm⁻¹.", "Optical vibrations at Γ, without the longitudinal shift, run from 39 to 854 cm⁻¹, and number 36. The lowest one's kinetic energy is 59% Ba and 39% O, and the highest one's 71% O and 29% Cr. With the field that a long polar wave brings, the highest frequency in any direction is 928 cm⁻¹.", "For comparison, the crystal was relaxed again and calculated wholly in PBEsol, with a U of 2.8 eV on Cr. Its volume there is 2.7% smaller. That gives a mean electronic permittivity of 5.24 and no firm static one, with the lowest vibration at 20 cm⁻¹."]}, "run_times": {"this_calculation": ["Our DFT code, r²SCAN+U finite-difference Γ-point phonons with their ground state, 2 runs (13 atoms, spin-polarised): 21 min (192 k-points) and 76 min (768 k-points) on 16 vCPUs (AMD EPYC).", "Our DFT code, r²SCAN+U single point with Berry-phase polarisation, 40 runs (13 atoms, 245 k-points, spin-polarised): 45 s to 4.9 min each on 16 vCPUs, summing to 71 min.", "Our DFT code, HSE06 single point (13 atoms, 48 k-points, spin-polarised): 2.4 min on 16 vCPUs (AMD EPYC).", "Our DFT code, HSE06 DFPT permittivity and Born charges with their ground state (13 atoms, 48 k-points, spin-polarised): 15 min on 32 vCPUs (AMD EPYC).", "Our DFT code, PBEsol+U single point, 5 runs (13 atoms, spin-polarised): from 7 s (30 k-points, light settings) to 71 s (192 k-points) on 4 vCPUs (AMD EPYC), summing to 2.0 min.", "Our DFT code, PBEsol+U single point (13 atoms, 240 k-points, spin-polarised): 29 s on 16 vCPUs (AMD EPYC).", "Our DFT code, PBEsol+U search for the lowest filling of the orbitals, 2 runs (13 atoms, 15 k-points, spin-polarised, light settings): 6 to 67 s each on 4 vCPUs (AMD EPYC).", "Our DFT code, PBEsol+U relaxation (13 atoms, 96 k-points, spin-polarised, 8 steps): 51 s on 16 vCPUs (AMD EPYC).", "Our DFT code, PBEsol+U single point with band energies, 2 runs (13 atoms, 192 k-points, spin-polarised): 14 s (bands at 22 k-points) and 64 s (bands at 175 k-points) on 16 vCPUs.", "Our DFT code, PBEsol+U DFPT Γ-point phonons, permittivity and Born charges with their ground state (13 atoms, 192 k-points, 384-point k-mesh for the field's response in a reduced basis, 768-point k-mesh for the sum of the electric susceptibility, spin-polarised): 31 min on 16 vCPUs (AMD EPYC).", "Together these used 62 vCPU-hours."]}}